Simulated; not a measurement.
{"formula": "Pd12Sn3Si", "space_group": "P4/mmm", "property": "relaxed structure and formation energy", "method": {"name": "r²SCAN", "program": "dft", "known_error": "On alloys and other crystals with few anions or none in our tests, it missed measured formation enthalpies by 0.05 eV per atom and volumes by 1.5% on average. Its competing phases and elements may have used any of our builds. Put on one zero, their energies agreed within 0.13 meV per atom in nine of ten, but about one magnetic run in fifty ended in another state."}, "notes": ["A learned potential took the relaxation's first steps, and DFT finished it. No distortion of lower symmetry was looked for, except any that an order of spins or orbitals brings, so the crystal may be unstable against one.", "The values with spin–orbit coupling rest on a further run, with no atom moved. All the others leave it out.", "The hull is built from a list of measured and predicted phases of these elements, in the same method. Most of those were relaxed by a learned potential and then loosely by DFT, which in a few left the potential's cell as it was.", "In our tests the cohesive energies of 22 transition metals missed by 0.4 eV per atom on average, and a compound carries its elements' errors in proportion.", "The states at the Fermi level are averaged over about 0.1 eV.", "A label such as Pd1 counts that element's sites, in the structure's order.", "The formation energy is relative to fcc Pd (ferromagnetic in r²SCAN, unlike the real metal; the moments lower that metal by about 10 meV per Pd atom), grey Sn and diamond Si.", "Our list of phases has no other structure of this formula, so none was compared.", "r²SCAN puts grey tin, the reference for Sn, about 0.1 eV per atom too far below white tin, the metal (against the real difference in Mehl et al., arXiv:2010.07168). So a metal's formation energy can be about 0.1 eV too high for each Sn atom, as our fit to measured intermetallics also finds, with a wide scatter. That changes its energy above the hull only where elemental Sn is a competing phase."], "values": {"formation_energy_eV_per_atom": -0.468, "energy_above_hull_meV_per_atom": 60, "cohesive_energy_eV_per_atom": 4.45, "band_gap_eV": 0.0, "states_at_fermi_level_per_eV_per_atom": 0.23, "unenhanced_sommerfeld_coefficient_mJ_per_K2_per_mol_of_atoms": 0.55, "density_g_per_cm3": 11.08, "volume_Å3_per_atom": 15.56, "magnetic_order": "none", "formation_energy_with_spin_orbit_eV_per_atom": -0.463, "band_gap_with_spin_orbit_eV": 0.0, "states_at_fermi_level_with_spin_orbit_per_eV_per_atom": 0.27, "dimensions_of_bonding": 3, "is_polar": false, "nearest_neighbours_Å": {"Pd–Pd": 2.69, "Pd–Si": 2.69, "Pd–Sn": 2.81}, "neighbours": {"Pd1, Pd3 and Pd4": "4 Sn at 2.81 to 2.83 Å and 8 Pd at 2.81 to 2.84 Å [cuboctahedron]", "Pd2": "8 Pd at 2.69 Å and 4 Si at 2.81 Å [cuboctahedron]", "Pd5": "8 Pd (2 at 2.69, 4 at 2.81 and 2 at 2.84 Å), 2 Si at 2.69 Å and 2 Sn at 2.85 Å [cuboctahedron]", "Sn1 and Sn2": "12 Pd at 2.81 to 2.85 Å [cuboctahedron]", "Si": "12 Pd (8 at 2.69 and 4 at 2.81 Å) [cuboctahedron]"}, "shortest_distances_of_other_pairs_Å": {"Sn–Si": 3.86, "Sn–Sn": 3.97, "Si–Si": 3.97}, "lowest_mixture_of_other_formulas": [{"formula": "Pd3Sn", "space_group": "Pm-3m", "share_of_atoms": 0.75, "formation_energy_eV_per_atom": -0.5, "structure_is_from": "the Materials Project"}, {"formula": "Pd3Si", "space_group": "Pnma", "share_of_atoms": 0.25, "formation_energy_eV_per_atom": -0.608, "structure_is_from": "the Materials Project"}], "energy_above_that_mixture_meV_per_atom": 60}, "structure": {"cell": {"a": 3.97, "c": 15.795}, "sites": [["Pd", "1a", 0, 0, 0], ["Pd", "1b", 0, 0, 0.5], ["Pd", "2g", 0, 0, 0.256], ["Pd", "4i", 0, 0.5, 0.1278], ["Pd", "4i", 0, 0.5, 0.385], ["Sn", "1c", 0.5, 0.5, 0], ["Sn", "2h", 0.5, 0.5, 0.2554], ["Si", "1d", 0.5, 0.5, 0.5]], "relaxed_in": "r²SCAN", "before_relaxation": {"source": "a calculated one from the Alexandria database", "space_group": "P4/mmm", "cell": {"a": 4.008, "c": 15.95}, "sites": [["Pd", "1a", 0, 0, 0], ["Pd", "1b", 0, 0, 0.5], ["Pd", "2g", 0, 0, 0.2561], ["Pd", "4i", 0, 0.5, 0.1278], ["Pd", "4i", 0, 0.5, 0.385], ["Sn", "1c", 0.5, 0.5, 0], ["Sn", "2h", 0.5, 0.5, 0.2553], ["Si", "1d", 0.5, 0.5, 0.5]]}}, "notes_on_the_results": {"notes": ["No lower state came from starting with parallel spins."]}, "run_times": {"relaxation_and_ground_state": ["The learned potential PET-MAD, first guess at the structure, which DFT may not use (16 atoms): 10 s on 4 vCPUs (AMD EPYC).", "r²SCAN single point, 2 runs (16 atoms): 17 s (32 k-points, spin-polarised) and 23 s (243 k-points, light settings) on 4 vCPUs (Intel Xeon).", "r²SCAN single point, 3 runs (16 atoms): from 16 s (243 k-points, spin-polarised, light settings) to 26 s (864 k-points) on 16 vCPUs (Intel Xeon), summing to 68 s.", "r²SCAN relaxation (16 atoms, 196 k-points, 4 steps): 22 s on 16 vCPUs (Intel Xeon).", "r²SCAN single point with band energies (16 atoms, 196 k-points, bands at 111 k-points): 22 s on 16 vCPUs (Intel Xeon).", "r²SCAN single point with density of states (16 atoms, 98 k-points, 784-point k-mesh for the density of states): 21 s on 16 vCPUs (Intel Xeon).", "r²SCAN+SOC single point with density of states (16 atoms, 98 k-points, 784-point k-mesh for the density of states): 76 s on 16 vCPUs (Intel Xeon).", "Together these used 59 vCPU-minutes."]}}